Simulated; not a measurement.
{"formula": "C16H17BrClNO2", "space_group": "P-1", "property": "refractive index and optical absorption", "method": {"name": "r²SCAN+rVV10 by independent particles, moved to HSE06's gap, without excitons, local fields, phonons or spin–orbit coupling", "program": "dft", "known_error": "In our tests on three crystals of molecules or rare-gas atoms the refractive index was 6 to 9% too high, partly because their relaxed cells are denser than the measured ones."}, "notes": ["Local fields, which are strong in a molecule or a molecular ion, would lower the index most along its bonds, and can halve the birefringence, though they hardly changed a carbonate's.", "The onsets rest on HSE06's gap, which is too narrow in such crystals, and leave out excitons, which lower a real edge and so take back much of that error, or reverse it. In our two tests, that gap lay 0.3 and 0.4 eV above the measured edge of absorption.", "Coordinates of k are in the reciprocal axes of the conventional cell.", "The remaining notes are on the crystal's structure and ground state.", "In a crystal of molecules, the gap in r²SCAN+rVV10 was typically 35 to 45% narrower than by G₀W₀ in our tests."], "values": {"refractive_index_at_long_wavelengths": 1.71, "electronic_permittivity": 2.92, "refractive_index_at_589_nm": 1.74, "refractive_index_at_589_nm_by_polarisation": {"at 45° from a": 1.65, "at 35° from c": 1.71, "at 20° from b": 1.85}, "birefringence_at_long_wavelengths": 0.174, "birefringence_at_589_nm": 0.194, "abbe_number": 34, "onset_of_direct_absorption_at_1_per_μm_eV": 5.35, "onset_above_band_gap_eV": 0.07, "onset_of_direct_absorption_at_10_per_μm_eV": 5.48, "direct_absorption_at_589_nm_per_μm": 0, "efficiency_of_an_ideal_solar_cell_0.5_μm_thick_by_direct_absorption_percent": 0.0}, "structure": {"cell": {"a": 6.313, "b": 11.227, "c": 11.265, "alpha": 78.43, "beta": 75.71, "gamma": 85.66}, "sites": [["C", "2i", -0.0111, 0.2411, 0.2032], ["C", "2i", 0.0589, 0.2052, 0.9213], ["C", "2i", 0.0664, 0.1286, 0.1948], ["C", "2i", 0.0755, 0.3487, 0.1049], ["C", "2i", 0.187, 0.3486, 0.502], ["C", "2i", 0.2378, 0.093, 0.0887], ["C", "2i", 0.2591, 0.1974, 0.9771], ["C", "2i", 0.2897, 0.315, 0.0211], ["C", "2i", 0.2751, 0.2535, 0.4408], ["C", "2i", 0.2943, 0.3866, 0.5811], ["C", "2i", 0.3788, 0.4003, 0.8964], ["C", "2i", 0.3987, 0.6296, 0.3109], ["C", "2i", 0.4203, 0.7643, 0.4626], ["C", "2i", 0.4651, 0.1984, 0.8707], ["C", "2i", 0.471, 0.1969, 0.4589], ["C", "2i", 0.4921, 0.3306, 0.5991], ["H", "2i", 0.0459, 0.6133, 0.9477], ["H", "2i", 0.0622, 0.1256, 0.879], ["H", "2i", 0.0949, 0.7919, 0.0088], ["H", "2i", 0.062, 0.2854, 0.8478], ["H", "2i", 0.0358, 0.3939, 0.4859], ["H", "2i", 0.1407, 0.7407, 0.7189], ["H", "2i", 0.1915, 0.0101, 0.0657], ["H", "2i", 0.1931, 0.2249, 0.3777], ["H", "2i", 0.2264, 0.4607, 0.6291], ["H", "2i", 0.2295, 0.6648, 0.3236], ["H", "2i", 0.2669, 0.8087, 0.4487], ["H", "2i", 0.3929, 0.0735, 0.1169], ["H", "2i", 0.3979, 0.5306, 0.3244], ["H", "2i", 0.3897, 0.8361, 0.0953], ["H", "2i", 0.4465, 0.1479, 0.8006], ["H", "2i", 0.4603, 0.8774, 0.5882], ["H", "2i", 0.5026, 0.3666, 0.1015], ["O", "2i", 0.365, 0.5118, 0.8735], ["O", "2i", 0.4601, 0.2905, 0.0848], ["N", "2i", 0.4846, 0.3277, 0.8172], ["Br", "2i", 0.0446, 1.0036, 0.6734], ["Cl", "2i", 0.113, 0.4708, 0.1814]], "relaxed_in": "r²SCAN+rVV10", "starting_structure": "a measured one from the Crystallography Open Database"}, "ground_state": {"method": "r²SCAN+rVV10", "program": "dft", "energy_above_hull_meV_per_atom": 220, "magnetic_order": "none"}, "notes_on_the_results": {"notes": ["Every transition is moved up by 1.00 eV, which makes the least direct gap 5.31 eV, as in HSE06. The band gap in HSE06 is 5.27 eV, and without phonons nothing is absorbed between the two.", "The transition across r²SCAN+rVV10's least direct gap, at the zone-boundary point k = (0.5, 0.5, 0), is weak: its Kane energy 2|p|²/m is 0.13 eV, as a mean over polarisations. The first transition at that point whose mean Kane energy is 1 eV or more lies 0.34 eV higher.", "Some polarisation reaches 1 per μm at 5.31 eV, and at 5.46 eV all of them do, a spread of 0.15 eV. The first polarisation lies at 42° from a and the last at 41° from a, 77° apart.", "Up to 12 eV, the mean ε₂, smoothed by 0.1 eV, has peaks of 3.8 at 6.2 eV, 0.84 at 7.6 eV and 2.2 at 9.6 eV.", "The remaining notes are on the crystal's structure and ground state.", "Its volume ends 7% smaller than in the measured structure from which it began. The calculation leaves out thermal and zero-point expansion."]}, "run_times": {"this_property": ["HSE06 single point with band energies (76 atoms, 12 k-points, bands at 7 k-points): 57 s on 32 vCPUs (Intel Xeon).", "r²SCAN+rVV10 single point with independent-particle optics (76 atoms, 24 k-points, 12-point k-mesh for the optics, 295 bands, k·p interpolation between the k-points): 91 s on 16 vCPUs (Intel Xeon).", "r²SCAN+rVV10 single point with independent-particle optics (76 atoms, 24 k-points, 1 k-point for the optics, 115 empty bands): 58 s on 16 vCPUs (Intel Xeon).", "Together these used 70 vCPU-minutes."]}}